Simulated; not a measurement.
{"formula": "Sc4Ni2PdZn", "space_group": "R-3m", "property": "relaxed structure and formation energy", "method": {"name": "r²SCAN", "program": "dft", "known_error": "On alloys and other crystals with few anions or none in our tests, it missed measured formation enthalpies by 0.05 eV per atom and volumes by 1.5% on average. Its competing phases and elements may have used any of our builds. Put on one zero, their energies agreed within 0.13 meV per atom in nine of ten, but about one magnetic run in fifty ended in another state."}, "notes": ["A learned potential took the relaxation's first steps, and DFT finished it. No distortion of lower symmetry was looked for, except any that an order of spins or orbitals brings, so the crystal may be unstable against one.", "The hull is built from a list of measured and predicted phases of these elements, in the same method. Most of those were relaxed by a learned potential and then loosely by DFT, which in a few left the potential's cell as it was.", "In our tests the cohesive energies of 22 transition metals missed by 0.4 eV per atom on average, and a compound carries its elements' errors in proportion.", "The states at the Fermi level are averaged over about 0.1 eV.", "A label such as Sc1 counts that element's sites, in the structure's order.", "Our list of phases has no other structure of this formula, so none was compared."], "structure": {"cell": {"a": 4.57, "c": 22.386}, "sites": [["Sc", "6c", 0, 0, 0.1245], ["Sc", "6c", 0, 0, 0.3745], ["Ni", "6c", 0, 0, 0.248], ["Pd", "3a", 0, 0, 0], ["Zn", "3b", 0, 0, 0.5]], "relaxed_in": "r²SCAN", "before_relaxation": {"source": "a calculated one from the Alexandria database", "space_group": "R-3m", "cell": {"a": 4.597, "c": 22.611}, "sites": [["Sc", "6c", 0, 0, 0.1242], ["Sc", "6c", 0, 0, 0.3744], ["Ni", "6c", 0, 0, 0.2477], ["Pd", "3a", 0, 0, 0], ["Zn", "3b", 0, 0, 0.5]]}}, "values": {"formation_energy_eV_per_atom": -0.538, "energy_above_hull_meV_per_atom": 26, "cohesive_energy_eV_per_atom": 4.41, "band_gap_eV": 0.0, "states_at_fermi_level_per_eV_per_atom": 0.74, "unenhanced_sommerfeld_coefficient_mJ_per_K2_per_mol_of_atoms": 1.73, "density_g_per_cm3": 5.77, "volume_Å3_per_atom": 16.87, "magnetic_order": "none", "dimensions_of_bonding": 3, "is_polar": false, "nearest_neighbours_Å": {"Sc–Ni": 2.76, "Sc–Pd": 2.79, "Sc–Zn": 2.8}, "neighbours": {"Sc1": "4 Ni (1 at 2.76 and 3 at 2.78 Å), 1 Pd at 2.79 Å, 3 Zn at 2.80 Å and 6 Sc (3 at 3.23 and 3 at 3.24 Å)", "Sc2": "3 Pd at 2.79 Å, 1 Zn at 2.81 Å, 4 Ni (3 at 2.82 and 1 at 2.83 Å) and 6 Sc (3 at 3.22 and 3 at 3.23 Å)", "Ni": "8 Sc at 2.76 to 2.83 Å, 3 Zn at 3.21 Å and 3 Pd at 3.26 Å", "Pd": "8 Sc at 2.79 Å and 6 Ni at 3.26 Å", "Zn": "8 Sc (6 at 2.80 and 2 at 2.81 Å) and 6 Ni at 3.21 Å"}, "lowest_mixture_of_other_formulas": [{"formula": "ScNi", "space_group": "Pm-3m", "share_of_atoms": 0.375, "formation_energy_eV_per_atom": -0.466, "structure_is_from": "the Materials Project"}, {"formula": "Sc3Pd2Zn", "space_group": "P4/mmm", "share_of_atoms": 0.375, "formation_energy_eV_per_atom": -0.746, "structure_is_from": "OQMD"}, {"formula": "Sc2NiZn", "space_group": "P4/mmm", "share_of_atoms": 0.25, "formation_energy_eV_per_atom": -0.438, "structure_is_from": "Alexandria"}], "energy_above_that_mixture_meV_per_atom": 26}, "notes_on_the_results": {"notes": ["The formation energy is relative to hcp Sc (ferromagnetic in r²SCAN, unlike the real metal; the moments lower that metal by about 40 meV per Sc atom), ferromagnetic fcc Ni, fcc Pd (ferromagnetic in r²SCAN, unlike the real metal; the moments lower that metal by about 10 meV per Pd atom) and hcp Zn.", "No lower state came from starting with parallel or opposed spins. The first, coarse run had moments, which died in the relaxation."]}, "run_times": {"relaxation_and_ground_state": ["The learned potential PET-OMat, first guess at the structure, which DFT may not use (8 atoms): 7 s on 4 vCPUs (Intel Xeon).", "r²SCAN single point, 9 runs: from 8 s (8 atoms, 256 k-points, light settings) to 37 s (16 atoms, 128 k-points, spin-polarised, light settings) on 4 vCPUs (AMD EPYC), summing to 3.1 min.", "r²SCAN single point, 2 runs (16 atoms, 128 k-points, spin-polarised, light settings): 18 to 21 s each on 16 vCPUs (AMD EPYC).", "r²SCAN relaxation, 2 runs (8 atoms, 256 k-points, spin-polarised, 4 steps): 10 to 12 s each on 16 vCPUs (AMD EPYC).", "r²SCAN single point with band energies (8 atoms, 392 k-points, bands at 180 k-points): 9 s on 16 vCPUs (AMD EPYC).", "Together these used 32 vCPU-minutes."]}}